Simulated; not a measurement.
{"material": "amorphous Sc₀.₇Hf₀.₃O₁.₄₁N₀.₁₆ on GaN", "family": "amorphous insulators on GaN and silicon carbide", "design": {"channel": "GaN", "host": "Sc", "guest": "Hf", "share": 0.3, "nitrogen": 0.1}, "what": "one periodic stack of amorphous Sc₀.₇Hf₀.₃O₁.₄₁N₀.₁₆ and GaN(0001), with two interfaces", "formula": "Ga120Hf13Sc30H18N128O68", "method": "Quenched from the melt with the learned potential PET-MAD, and partly relaxed in r²SCAN with the channel's inner planes held. The barriers use this stack's line-up, HSE06 edges for the channel, and dielectric-dependent PBE0 edges for the vibrating glass. The channel is two mirrored halves, whose backs are capped with hydrogen and face each other across a gap.", "check_against_measurements": {"summary": "Barriers for holes were compared with 18 photoemission values from three groups, mostly of simple oxides on GaN. A change of insulator within one group's values was 0.63 eV off, against 1.03 eV for predicting no change, but among the metal oxides alone it was hardly better than predicting no change. Barriers for electrons failed the same check (1.6 eV off, no better than no change), and oxynitrides, the interface's own dipole and the other properties are unchecked.", "properties": {"barrier for holes": {"bar": "missed, with an error in a change of 0.63 eV, where 0.5 was allowed and predicting no change gives 1.03", "least_change_taken_as_resolved": "0.65 eV"}}, "failed": {"barrier for electrons": "an error in a change of 1.63 eV, against a bar of 0.50 and 1.60 for predicting no change"}}, "known_limit": "Against 12 measured cases on GaN and SiC, ten of this method's conduction edges were within about 0.8 eV, as often high as low. MgO's was about 3 eV too low, and that of an oxide of Al and Ti 1.5 eV too high. So a change in the barrier for electrons between insulators was no better than predicting none.", "caveats": ["By our own rule, a cell is partly crystallised if its cations' strongest Bragg peak is over half a perfect crystal's. Glassy ones have 0.15 to 0.4 of it, and some lie between.", "The hybrid's gaps of these glasses can miss those of real films by about 2 eV either way. Silica's is 9.9 eV against a measured 8.9 (Afanas'ev and Stesmans, 2000), and MgO's barriers on GaN are 2.3 eV for holes and 0.1 for electrons, against a measured 1.2 and 2.8 (Supardan and colleagues, 2019)."], "quench_ps": 13.8, "partly_crystallised": false, "strongest_bragg_peak_of_the_cations": 0.333, "barriers_ev": {"electrons": 1.555, "holes": 0.207}, "r2scan_gap_at_one_k_point_ev": 2.11, "largest_force_left_ev_angstrom": 0.129, "structure_from_learned_potential": {"lattice_angstrom": [[9.567, 5.524, 0.0], [-9.567, 5.524, 0.0], [0.0, 0.0, 46.538]], "sites_fractional": [["Ga", 0.9999, 0.4991, 0.6028], ["Ga", 0.1669, 0.8307, 0.6029], ["Ga", 0.0011, 0.9981, 0.6025], ["Ga", 0.1674, 0.3314, 0.6014], ["Ga", 0.3344, 0.6674, 0.6023], ["Ga", 0.3348, 0.1657, 0.6019], ["Ga", 0.5026, 0.4982, 0.6015], ["Ga", 0.6675, 0.8322, 0.603], ["Ga", 0.5012, 0.9977, 0.6038], ["Ga", 0.6666, 0.3306, 0.6035], ["Ga", 0.835, 0.6645, 0.6036], ["Ga", 0.8311, 0.1634, 0.6015], ["N", 0.1667, 0.6651, 0.5891], ["N", 0.333, 0.9972, 0.5893], ["N", 0.1668, 0.1643, 0.5887], ["N", 0.3347, 0.5, 0.589], ["N", 0.5014, 0.8315, 0.5889], ["N", 0.5006, 0.3314, 0.5885], ["N", 0.6694, 0.6664, 0.5894], ["N", 0.8345, 0.9976, 0.589], ["N", 0.6656, 0.1641, 0.5884], ["N", 0.8339, 0.4986, 0.5892], ["N", 0.001, 0.8315, 0.5894], ["N", 0.9999, 0.3324, 0.5892], ["Ga", 0.1666, 0.6665, 0.547], ["Ga", 0.3336, 0.9995, 0.5473], ["Ga", 0.1667, 0.1661, 0.5468], ["Ga", 0.3338, 0.5003, 0.5469], ["Ga", 0.5005, 0.8335, 0.5471], ["Ga", 0.5004, 0.3329, 0.5468], ["Ga", 0.6675, 0.667, 0.5472], ["Ga", 0.8334, 0.9995, 0.547], ["Ga", 0.6661, 0.1664, 0.547], ["Ga", 0.8332, 0.4997, 0.5473], ["Ga", 0.0001, 0.8329, 0.5472], ["Ga", 0.9998, 0.3334, 0.547], ["N", 0.0, 0.5, 0.5333], ["N", 0.1667, 0.8333, 0.5333], ["N", 0.0, 0.0, 0.5333], ["N", 0.1667, 0.3333, 0.5333], ["N", 0.3333, 0.6667, 0.5333], ["N", 0.3333, 0.1667, 0.5333], ["N", 0.5, 0.5, 0.5333], ["N", 0.6667, 0.8333, 0.5333], ["N", 0.5, 0.0, 0.5333], ["N", 0.6667, 0.3333, 0.5333], ["N", 0.8333, 0.6667, 0.5333], ["N", 0.8333, 0.1667, 0.5333], ["Ga", 0.0, 0.5, 0.4913], ["Ga", 0.1667, 0.8333, 0.4913], ["Ga", 0.0, 0.0, 0.4913], ["Ga", 0.1667, 0.3333, 0.4913], ["Ga", 0.3333, 0.6667, 0.4913], ["Ga", 0.3333, 0.1667, 0.4913], ["Ga", 0.5, 0.5, 0.4913], ["Ga", 0.6667, 0.8333, 0.4913], ["Ga", 0.5, 0.0, 0.4913], ["Ga", 0.6667, 0.3333, 0.4913], ["Ga", 0.8333, 0.6667, 0.4913], ["Ga", 0.8333, 0.1667, 0.4913], ["N", 0.1667, 0.6667, 0.4775], ["N", 0.3333, 1.0, 0.4775], ["N", 0.1667, 0.1667, 0.4775], ["N", 0.3333, 0.5, 0.4775], ["N", 0.5, 0.8333, 0.4775], ["N", 0.5, 0.3333, 0.4775], ["N", 0.6667, 0.6667, 0.4775], ["N", 0.8333, 1.0, 0.4775], ["N", 0.6667, 0.1667, 0.4775], ["N", 0.8333, 0.5, 0.4775], ["N", 0.0, 0.8333, 0.4775], ["N", 1.0, 0.3333, 0.4775], ["Ga", 0.1667, 0.6667, 0.4355], ["Ga", 0.3333, 1.0, 0.4355], ["Ga", 0.1667, 0.1667, 0.4355], ["Ga", 0.3333, 0.5, 0.4355], ["Ga", 0.5, 0.8333, 0.4355], ["Ga", 0.5, 0.3333, 0.4355], ["Ga", 0.6667, 0.6667, 0.4355], ["Ga", 0.8333, 1.0, 0.4355], ["Ga", 0.6667, 0.1667, 0.4355], ["Ga", 0.8333, 0.5, 0.4355], ["Ga", 0.0, 0.8333, 0.4355], ["Ga", 1.0, 0.3333, 0.4355], ["N", 0.0, 0.5, 0.4217], ["N", 0.1667, 0.8333, 0.4217], ["N", 0.0, 0.0, 0.4217], ["N", 0.1667, 0.3333, 0.4217], ["N", 0.3333, 0.6667, 0.4217], ["N", 0.3333, 0.1667, 0.4217], ["N", 0.5, 0.5, 0.4217], ["N", 0.6667, 0.8333, 0.4217], ["N", 0.5, 0.0, 0.4217], ["N", 0.6667, 0.3333, 0.4217], ["N", 0.8333, 0.6667, 0.4217], ["N", 0.8333, 0.1667, 0.4217], ["Ga", 0.0, 0.5, 0.3797], ["Ga", 0.1667, 0.8333, 0.3797], ["Ga", 0.0, 0.0, 0.3797], ["Ga", 0.1667, 0.3333, 0.3797], ["Ga", 0.3333, 0.6667, 0.3797], ["Ga", 0.3333, 0.1667, 0.3797], ["Ga", 0.5, 0.5, 0.3797], ["Ga", 0.6667, 0.8333, 0.3797], ["Ga", 0.5, 0.0, 0.3797], ["Ga", 0.6667, 0.3333, 0.3797], ["Ga", 0.8333, 0.6667, 0.3797], ["Ga", 0.8333, 0.1667, 0.3797], ["N", 0.1667, 0.6667, 0.3659], ["N", 0.3333, 1.0, 0.3659], ["N", 0.1667, 0.1667, 0.3659], ["N", 0.3333, 0.5, 0.3659], ["N", 0.5, 0.8333, 0.3659], ["N", 0.5, 0.3333, 0.3659], ["N", 0.6667, 0.6667, 0.3659], ["N", 0.8333, 1.0, 0.3659], ["N", 0.6667, 0.1667, 0.3659], ["N", 0.8333, 0.5, 0.3659], ["N", 0.0, 0.8333, 0.3659], ["N", 1.0, 0.3333, 0.3659], ["H", 0.3333, 1.0, 0.344], ["H", 0.1667, 0.1667, 0.344], ["H", 0.3333, 0.5, 0.344], ["H", 0.5, 0.8333, 0.344], ["H", 0.6667, 0.6667, 0.344], ["H", 0.6667, 0.1667, 0.344], ["H", 0.8333, 0.5, 0.344], ["H", 0.0, 0.8333, 0.344], ["H", 1.0, 0.3333, 0.344], ["Ga", 0.9982, 0.5009, 0.9971], ["Ga", 0.165, 0.8368, 0.9975], ["Ga", 0.9971, 0.001, 0.9987], ["Ga", 0.1614, 0.3332, 0.9993], ["Ga", 0.3308, 0.6673, 0.0071], ["Ga", 0.3243, 0.1625, 0.0033], ["Ga", 0.497, 0.5022, 0.9988], ["Ga", 0.6656, 0.8339, 0.9996], ["Ga", 0.4957, 0.0018, 0.0007], ["Ga", 0.6619, 0.3338, 0.0039], ["Ga", 0.8321, 0.6672, 0.998], ["Ga", 0.8329, 0.1714, 0.9992], ["N", 0.1637, 0.6689, 0.0126], ["N", 0.3283, 0.9969, 0.0144], ["N", 0.1604, 0.1667, 0.0147], ["N", 0.331, 0.5, 0.0137], ["N", 0.4993, 0.8338, 0.0141], ["N", 0.4935, 0.3338, 0.0143], ["N", 0.6649, 0.6667, 0.0126], ["N", 0.8302, 0.002, 0.0133], ["N", 0.6641, 0.167, 0.0146], ["N", 0.8318, 0.5025, 0.0135], ["N", 0.9978, 0.8332, 0.013], ["N", 0.9971, 0.3375, 0.0139], ["Ga", 0.1639, 0.6669, 0.0558], ["Ga", 0.3323, 0.9987, 0.0561], ["Ga", 0.1648, 0.1663, 0.0561], ["Ga", 0.333, 0.4979, 0.0563], ["Ga", 0.502, 0.8349, 0.0566], ["Ga", 0.4991, 0.3336, 0.0563], ["Ga", 0.6672, 0.6667, 0.0551], ["Ga", 0.8338, 0.0008, 0.0553], ["Ga", 0.6673, 0.1665, 0.0562], ["Ga", 0.8343, 0.5015, 0.0555], ["Ga", 0.9997, 0.8335, 0.0549], ["Ga", 0.9994, 0.334, 0.0553], ["N", 0.0, 0.5, 0.0696], ["N", 0.1667, 0.8333, 0.0696], ["N", 0.0, 0.0, 0.0696], ["N", 0.1667, 0.3333, 0.0696], ["N", 0.3333, 0.6667, 0.0696], ["N", 0.3333, 0.1667, 0.0696], ["N", 0.5, 0.5, 0.0696], ["N", 0.6667, 0.8333, 0.0696], ["N", 0.5, 0.0, 0.0696], ["N", 0.6667, 0.3333, 0.0696], ["N", 0.8333, 0.6667, 0.0696], ["N", 0.8333, 0.1667, 0.0696], ["Ga", 0.0, 0.5, 0.1116], ["Ga", 0.1667, 0.8333, 0.1116], ["Ga", 0.0, 0.0, 0.1116], ["Ga", 0.1667, 0.3333, 0.1116], ["Ga", 0.3333, 0.6667, 0.1116], ["Ga", 0.3333, 0.1667, 0.1116], ["Ga", 0.5, 0.5, 0.1116], ["Ga", 0.6667, 0.8333, 0.1116], ["Ga", 0.5, 0.0, 0.1116], ["Ga", 0.6667, 0.3333, 0.1116], ["Ga", 0.8333, 0.6667, 0.1116], ["Ga", 0.8333, 0.1667, 0.1116], ["N", 0.1667, 0.6667, 0.1254], ["N", 0.3333, 1.0, 0.1254], ["N", 0.1667, 0.1667, 0.1254], ["N", 0.3333, 0.5, 0.1254], ["N", 0.5, 0.8333, 0.1254], ["N", 0.5, 0.3333, 0.1254], ["N", 0.6667, 0.6667, 0.1254], ["N", 0.8333, 1.0, 0.1254], ["N", 0.6667, 0.1667, 0.1254], ["N", 0.8333, 0.5, 0.1254], ["N", 0.0, 0.8333, 0.1254], ["N", 1.0, 0.3333, 0.1254], ["Ga", 0.1667, 0.6667, 0.1674], ["Ga", 0.3333, 1.0, 0.1674], ["Ga", 0.1667, 0.1667, 0.1674], ["Ga", 0.3333, 0.5, 0.1674], ["Ga", 0.5, 0.8333, 0.1674], ["Ga", 0.5, 0.3333, 0.1674], ["Ga", 0.6667, 0.6667, 0.1674], ["Ga", 0.8333, 1.0, 0.1674], ["Ga", 0.6667, 0.1667, 0.1674], ["Ga", 0.8333, 0.5, 0.1674], ["Ga", 0.0, 0.8333, 0.1674], ["Ga", 1.0, 0.3333, 0.1674], ["N", 0.0, 0.5, 0.1812], ["N", 0.1667, 0.8333, 0.1812], ["N", 0.0, 0.0, 0.1812], ["N", 0.1667, 0.3333, 0.1812], ["N", 0.3333, 0.6667, 0.1812], ["N", 0.3333, 0.1667, 0.1812], ["N", 0.5, 0.5, 0.1812], ["N", 0.6667, 0.8333, 0.1812], ["N", 0.5, 0.0, 0.1812], ["N", 0.6667, 0.3333, 0.1812], ["N", 0.8333, 0.6667, 0.1812], ["N", 0.8333, 0.1667, 0.1812], ["Ga", 0.0, 0.5, 0.2232], ["Ga", 0.1667, 0.8333, 0.2232], ["Ga", 0.0, 0.0, 0.2232], ["Ga", 0.1667, 0.3333, 0.2232], ["Ga", 0.3333, 0.6667, 0.2232], ["Ga", 0.3333, 0.1667, 0.2232], ["Ga", 0.5, 0.5, 0.2232], ["Ga", 0.6667, 0.8333, 0.2232], ["Ga", 0.5, 0.0, 0.2232], ["Ga", 0.6667, 0.3333, 0.2232], ["Ga", 0.8333, 0.6667, 0.2232], ["Ga", 0.8333, 0.1667, 0.2232], ["N", 0.1667, 0.6667, 0.237], ["N", 0.3333, 1.0, 0.237], ["N", 0.1667, 0.1667, 0.237], ["N", 0.3333, 0.5, 0.237], ["N", 0.5, 0.8333, 0.237], ["N", 0.5, 0.3333, 0.237], ["N", 0.6667, 0.6667, 0.237], ["N", 0.8333, 1.0, 0.237], ["N", 0.6667, 0.1667, 0.237], ["N", 0.8333, 0.5, 0.237], ["N", 0.0, 0.8333, 0.237], ["N", 1.0, 0.3333, 0.237], ["H", 0.3333, 1.0, 0.2589], ["H", 0.1667, 0.1667, 0.2589], ["H", 0.3333, 0.5, 0.2589], ["H", 0.5, 0.8333, 0.2589], ["H", 0.6667, 0.6667, 0.2589], ["H", 0.6667, 0.1667, 0.2589], ["H", 0.8333, 0.5, 0.2589], ["H", 0.0, 0.8333, 0.2589], ["H", 1.0, 0.3333, 0.2589], ["O", 0.8298, 0.1577, 0.6416], ["Sc", 0.0328, 0.1267, 0.7628], ["O", 0.5201, 0.2213, 0.8], ["Sc", 0.3119, 0.7544, 0.737], ["O", 0.4863, 0.4839, 0.9594], ["N", 0.6184, 0.0454, 0.9002], ["Sc", 0.5099, 0.3389, 0.667], ["Sc", 0.1591, 0.0108, 0.9356], ["O", 0.6709, 0.4995, 0.6878], ["Sc", 0.3345, 0.9929, 0.6642], ["Sc", 0.0024, 0.83, 0.6694], ["N", 0.9962, 0.0007, 0.9581], ["Hf", 0.8287, 0.8375, 0.9342], ["Hf", 0.3463, 0.0926, 0.8252], ["N", 0.8236, 0.1811, 0.9578], ["O", 0.8865, 0.0872, 0.8541], ["O", 0.8969, 0.837, 0.8321], ["Sc", 0.8863, 0.4588, 0.8677], ["Sc", 0.8374, 0.9927, 0.6685], ["Sc", 0.0274, 0.4494, 0.7707], ["N", 0.6667, 0.3277, 0.6435], ["O", 0.6478, 0.7506, 0.781], ["O", 0.1967, 0.4628, 0.7932], ["Hf", 0.1523, 0.8618, 0.7776], ["O", 0.4478, 0.0261, 0.8512], ["Sc", 0.8925, 0.7395, 0.8722], ["O", 0.6673, 0.8384, 0.9589], ["N", 0.8341, 0.3113, 0.6891], ["O", 0.672, 0.833, 0.6433], ["Sc", 0.0074, 0.6841, 0.935], ["O", 0.0063, 0.5023, 0.6434], ["Sc", 0.672, 0.9555, 0.7708], ["O", 0.7621, 0.3473, 0.9018], ["Hf", 0.6726, 0.3017, 0.7671], ["O", 0.2844, 0.892, 0.8094], ["O", 0.8482, 0.0214, 0.7452], ["O", 0.3312, 0.1636, 0.6421], ["O", 0.1479, 0.038, 0.7952], ["O", 0.4996, 0.6592, 0.6857], ["O", 0.1757, 0.4871, 0.6884], ["O", 0.1711, 0.3289, 0.6413], ["O", 0.1852, 0.0133, 0.6897], ["O", 0.9772, 0.6288, 0.8925], ["O", 0.8327, 0.0089, 0.9168], ["Sc", 0.2889, 0.2577, 0.8755], ["Sc", 0.6266, 0.399, 0.8272], ["Hf", 0.6633, 0.1643, 0.6664], ["O", 0.4513, 0.8177, 0.7705], ["O", 0.4802, 0.1558, 0.6891], ["O", 0.7297, 0.7547, 0.89], ["Sc", 0.1667, 0.6573, 0.6694], ["O", 0.1772, 0.2637, 0.8388], ["Hf", 0.7677, 0.6901, 0.8006], ["O", 0.018, 0.4139, 0.847], ["O", 0.3806, 0.6545, 0.8254], ["O", 0.1704, 0.175, 0.9113], ["O", 0.1467, 0.3272, 0.9611], ["O", 0.5596, 0.8327, 0.8583], ["O", 0.3275, 0.5741, 0.7423], ["O", 0.3306, 0.8142, 0.6928], ["Hf", 0.4724, 0.3147, 0.9446], ["Sc", 0.8295, 0.4857, 0.6695], ["O", 0.853, 0.33, 0.7932], ["O", 0.9515, 0.1295, 0.8], ["Sc", 0.7316, 0.96, 0.879], ["O", 0.9966, 0.8543, 0.911], ["O", 0.3431, 0.4728, 0.8703], ["O", 0.8551, 0.4389, 0.7444], ["O", 0.8092, 0.5638, 0.8466], ["Hf", 0.6546, 0.0059, 0.9405], ["O", 0.22, 0.2133, 0.7406], ["Sc", 0.8287, 0.197, 0.8241], ["O", 0.6449, 0.3315, 0.9626], ["Sc", 0.3438, 0.5044, 0.6635], ["O", 0.8441, 0.6678, 0.6437], ["N", 0.4993, 0.9894, 0.6439], ["O", 0.6776, 0.1299, 0.7508], ["Sc", 0.9968, 0.3273, 0.6657], ["N", 0.9801, 0.5126, 0.957], ["O", 0.6816, 0.0068, 0.6904], ["Hf", 0.8123, 0.3467, 0.9424], ["O", 0.5045, 0.4967, 0.6417], ["O", 0.0322, 0.3047, 0.7436], ["O", 0.5898, 0.5718, 0.8265], ["O", 0.4983, 0.9923, 0.9622], ["O", 0.7132, 0.4947, 0.7878], ["Sc", 0.019, 0.1795, 0.9372], ["O", 0.4535, 0.2727, 0.8508], ["Sc", 0.5217, 0.6398, 0.8582], ["Sc", 0.2226, 0.3886, 0.7232], ["O", 0.5205, 0.2815, 0.7412], ["O", 0.0015, 0.6653, 0.6927], ["O", 0.3208, 0.1531, 0.9631], ["O", 0.0058, 0.9967, 0.643], ["O", 0.189, 0.0533, 0.8541], ["Sc", 0.1676, 0.1652, 0.6665], ["O", 0.3297, 0.6649, 0.6428], ["O", 0.1603, 0.8438, 0.9574], ["O", 0.8388, 0.6822, 0.9574], ["O", 0.6541, 0.0175, 0.81], ["N", 0.1208, 0.6737, 0.7568], ["Sc", 0.9393, 0.6339, 0.7368], ["O", 0.3294, 0.3322, 0.6896], ["O", 0.9367, 0.7656, 0.7705], ["O", 0.4579, 0.2486, 0.9048], ["O", 0.1635, 0.8217, 0.6439], ["O", 0.0015, 0.1678, 0.688], ["O", 0.8409, 0.8307, 0.6878], ["Hf", 0.2057, 0.4542, 0.8361], ["Sc", 0.4202, 0.63, 0.7823], ["Sc", 0.6727, 0.665, 0.6695], ["O", 0.2847, 0.9654, 0.7459], ["Hf", 0.3444, 0.1448, 0.7249], ["O", 0.7148, 0.2783, 0.848], ["Sc", 0.8334, 0.1768, 0.7227], ["Hf", 0.028, 0.0561, 0.8312], ["Sc", 0.5069, 0.8332, 0.6693], ["Sc", 0.4655, 0.8793, 0.8267], ["Hf", 0.5741, 0.1789, 0.8805]]}, "structure_after_r2scan": {"lattice_angstrom": [[9.567, 5.524, 0.0], [-9.567, 5.524, 0.0], [0.0, 0.0, 46.538]], "sites_fractional": [["Ga", 0.0015, 0.5019, 0.6032], ["Ga", 0.1685, 0.8332, 0.6032], ["Ga", 0.0028, 0.0006, 0.6029], ["Ga", 0.1689, 0.3336, 0.6016], ["Ga", 0.3359, 0.6699, 0.6024], ["Ga", 0.3362, 0.1678, 0.6022], ["Ga", 0.5043, 0.5008, 0.6015], ["Ga", 0.6692, 0.8346, 0.6032], ["Ga", 0.5031, 0.0004, 0.6041], ["Ga", 0.6692, 0.3335, 0.6039], ["Ga", 0.8369, 0.667, 0.604], ["Ga", 0.833, 0.166, 0.6019], ["N", 0.1682, 0.6675, 0.5893], ["N", 0.3345, 0.9995, 0.5894], ["N", 0.1683, 0.1666, 0.5888], ["N", 0.3362, 0.5021, 0.5891], ["N", 0.5031, 0.8338, 0.589], ["N", 0.5023, 0.3336, 0.5887], ["N", 0.6715, 0.6689, 0.5895], ["N", 0.8363, 0.0002, 0.5892], ["N", 0.6679, 0.1668, 0.5887], ["N", 0.8361, 0.5017, 0.5894], ["N", 0.0026, 0.834, 0.5896], ["N", 0.0016, 0.3349, 0.5894], ["Ga", 0.1667, 0.6668, 0.5472], ["Ga", 0.3338, 0.9997, 0.5475], ["Ga", 0.1669, 0.1663, 0.547], ["Ga", 0.3339, 0.5006, 0.5471], ["Ga", 0.5007, 0.8339, 0.5473], ["Ga", 0.5007, 0.3331, 0.547], ["Ga", 0.6679, 0.6675, 0.5474], ["Ga", 0.8336, 0.9999, 0.5472], ["Ga", 0.6663, 0.1667, 0.5473], ["Ga", 0.8334, 0.5001, 0.5475], ["Ga", 0.0002, 0.8332, 0.5475], ["Ga", 0.9999, 0.3338, 0.5472], ["N", 0.0, 0.5, 0.5333], ["N", 0.1667, 0.8333, 0.5333], ["N", 0.0, 0.0, 0.5333], ["N", 0.1667, 0.3333, 0.5333], ["N", 0.3333, 0.6667, 0.5333], ["N", 0.3333, 0.1667, 0.5333], ["N", 0.5, 0.5, 0.5333], ["N", 0.6667, 0.8333, 0.5333], ["N", 0.5, 0.0, 0.5333], ["N", 0.6667, 0.3333, 0.5333], ["N", 0.8333, 0.6667, 0.5333], ["N", 0.8333, 0.1667, 0.5333], ["Ga", 0.0, 0.5, 0.4913], ["Ga", 0.1667, 0.8333, 0.4913], ["Ga", 0.0, 0.0, 0.4913], ["Ga", 0.1667, 0.3333, 0.4913], ["Ga", 0.3333, 0.6667, 0.4913], ["Ga", 0.3333, 0.1667, 0.4913], ["Ga", 0.5, 0.5, 0.4913], ["Ga", 0.6667, 0.8333, 0.4913], ["Ga", 0.5, 0.0, 0.4913], ["Ga", 0.6667, 0.3333, 0.4913], ["Ga", 0.8333, 0.6667, 0.4913], ["Ga", 0.8333, 0.1667, 0.4913], ["N", 0.1667, 0.6667, 0.4775], ["N", 0.3333, 1.0, 0.4775], ["N", 0.1667, 0.1667, 0.4775], ["N", 0.3333, 0.5, 0.4775], ["N", 0.5, 0.8333, 0.4775], ["N", 0.5, 0.3333, 0.4775], ["N", 0.6667, 0.6667, 0.4775], ["N", 0.8333, 1.0, 0.4775], ["N", 0.6667, 0.1667, 0.4775], ["N", 0.8333, 0.5, 0.4775], ["N", 0.0, 0.8333, 0.4775], ["N", 1.0, 0.3333, 0.4775], ["Ga", 0.1667, 0.6667, 0.4355], ["Ga", 0.3333, 1.0, 0.4355], ["Ga", 0.1667, 0.1667, 0.4355], ["Ga", 0.3333, 0.5, 0.4355], ["Ga", 0.5, 0.8333, 0.4355], ["Ga", 0.5, 0.3333, 0.4355], ["Ga", 0.6667, 0.6667, 0.4355], ["Ga", 0.8333, 1.0, 0.4355], ["Ga", 0.6667, 0.1667, 0.4355], ["Ga", 0.8333, 0.5, 0.4355], ["Ga", 0.0, 0.8333, 0.4355], ["Ga", 1.0, 0.3333, 0.4355], ["N", 0.0, 0.5, 0.4217], ["N", 0.1667, 0.8333, 0.4217], ["N", 0.0, 0.0, 0.4217], ["N", 0.1667, 0.3333, 0.4217], ["N", 0.3333, 0.6667, 0.4217], ["N", 0.3333, 0.1667, 0.4217], ["N", 0.5, 0.5, 0.4217], ["N", 0.6667, 0.8333, 0.4217], ["N", 0.5, 0.0, 0.4217], ["N", 0.6667, 0.3333, 0.4217], ["N", 0.8333, 0.6667, 0.4217], ["N", 0.8333, 0.1667, 0.4217], ["Ga", 0.0, 0.5, 0.3797], ["Ga", 0.1667, 0.8333, 0.3797], ["Ga", 0.0, 0.0, 0.3797], ["Ga", 0.1667, 0.3333, 0.3797], ["Ga", 0.3333, 0.6667, 0.3797], ["Ga", 0.3333, 0.1667, 0.3797], ["Ga", 0.5, 0.5, 0.3797], ["Ga", 0.6667, 0.8333, 0.3797], ["Ga", 0.5, 0.0, 0.3797], ["Ga", 0.6667, 0.3333, 0.3797], ["Ga", 0.8333, 0.6667, 0.3797], ["Ga", 0.8333, 0.1667, 0.3797], ["N", 0.1667, 0.6667, 0.3659], ["N", 0.3333, 1.0, 0.3659], ["N", 0.1667, 0.1667, 0.3659], ["N", 0.3333, 0.5, 0.3659], ["N", 0.5, 0.8333, 0.3659], ["N", 0.5, 0.3333, 0.3659], ["N", 0.6667, 0.6667, 0.3659], ["N", 0.8333, 1.0, 0.3659], ["N", 0.6667, 0.1667, 0.3659], ["N", 0.8333, 0.5, 0.3659], ["N", 0.0, 0.8333, 0.3659], ["N", 1.0, 0.3333, 0.3659], ["H", 0.3333, 1.0, 0.344], ["H", 0.1667, 0.1667, 0.344], ["H", 0.3333, 0.5, 0.344], ["H", 0.5, 0.8333, 0.344], ["H", 0.6667, 0.6667, 0.344], ["H", 0.6667, 0.1667, 0.344], ["H", 0.8333, 0.5, 0.344], ["H", 0.0, 0.8333, 0.344], ["H", 1.0, 0.3333, 0.344], ["Ga", 0.9953, 0.4954, 0.9956], ["Ga", 0.1648, 0.8347, 0.9974], ["Ga", 0.9978, 0.9997, 0.9979], ["Ga", 0.162, 0.3314, 0.9995], ["Ga", 0.3311, 0.6663, 0.0065], ["Ga", 0.3253, 0.1609, 0.003], ["Ga", 0.4986, 0.5028, 0.9997], ["Ga", 0.6678, 0.8327, 0.9997], ["Ga", 0.4968, 0.9996, 0.0004], ["Ga", 0.6644, 0.3325, 0.003], ["Ga", 0.8338, 0.6667, 0.9978], ["Ga", 0.8343, 0.1696, 0.9997], ["N", 0.1623, 0.6656, 0.0119], ["N", 0.3295, 0.9953, 0.0142], ["N", 0.1619, 0.1652, 0.0146], ["N", 0.3314, 0.4992, 0.0139], ["N", 0.5004, 0.832, 0.0141], ["N", 0.4957, 0.3326, 0.014], ["N", 0.6672, 0.6664, 0.013], ["N", 0.8317, 0.0004, 0.0136], ["N", 0.6643, 0.1656, 0.0145], ["N", 0.8324, 0.5012, 0.0131], ["N", 0.9989, 0.8324, 0.0129], ["N", 0.9985, 0.3365, 0.0139], ["Ga", 0.1633, 0.6663, 0.0553], ["Ga", 0.3324, 0.9985, 0.0559], ["Ga", 0.1647, 0.1659, 0.0558], ["Ga", 0.3328, 0.498, 0.0563], ["Ga", 0.502, 0.8346, 0.0564], ["Ga", 0.4995, 0.3334, 0.056], ["Ga", 0.6678, 0.6669, 0.0552], ["Ga", 0.8341, 0.0007, 0.0552], ["Ga", 0.6671, 0.1664, 0.056], ["Ga", 0.8344, 0.5014, 0.0551], ["Ga", 0.9997, 0.8337, 0.0547], ["Ga", 0.9995, 0.3342, 0.0552], ["N", 0.0, 0.5, 0.0696], ["N", 0.1667, 0.8333, 0.0696], ["N", 0.0, 0.0, 0.0696], ["N", 0.1667, 0.3333, 0.0696], ["N", 0.3333, 0.6667, 0.0696], ["N", 0.3333, 0.1667, 0.0696], ["N", 0.5, 0.5, 0.0696], ["N", 0.6667, 0.8333, 0.0696], ["N", 0.5, 0.0, 0.0696], ["N", 0.6667, 0.3333, 0.0696], ["N", 0.8333, 0.6667, 0.0696], ["N", 0.8333, 0.1667, 0.0696], ["Ga", 0.0, 0.5, 0.1116], ["Ga", 0.1667, 0.8333, 0.1116], ["Ga", 0.0, 0.0, 0.1116], ["Ga", 0.1667, 0.3333, 0.1116], ["Ga", 0.3333, 0.6667, 0.1116], ["Ga", 0.3333, 0.1667, 0.1116], ["Ga", 0.5, 0.5, 0.1116], ["Ga", 0.6667, 0.8333, 0.1116], ["Ga", 0.5, 0.0, 0.1116], ["Ga", 0.6667, 0.3333, 0.1116], ["Ga", 0.8333, 0.6667, 0.1116], ["Ga", 0.8333, 0.1667, 0.1116], ["N", 0.1667, 0.6667, 0.1254], ["N", 0.3333, 1.0, 0.1254], ["N", 0.1667, 0.1667, 0.1254], ["N", 0.3333, 0.5, 0.1254], ["N", 0.5, 0.8333, 0.1254], ["N", 0.5, 0.3333, 0.1254], ["N", 0.6667, 0.6667, 0.1254], ["N", 0.8333, 1.0, 0.1254], ["N", 0.6667, 0.1667, 0.1254], ["N", 0.8333, 0.5, 0.1254], ["N", 0.0, 0.8333, 0.1254], ["N", 1.0, 0.3333, 0.1254], ["Ga", 0.1667, 0.6667, 0.1674], ["Ga", 0.3333, 1.0, 0.1674], ["Ga", 0.1667, 0.1667, 0.1674], ["Ga", 0.3333, 0.5, 0.1674], ["Ga", 0.5, 0.8333, 0.1674], ["Ga", 0.5, 0.3333, 0.1674], ["Ga", 0.6667, 0.6667, 0.1674], ["Ga", 0.8333, 1.0, 0.1674], ["Ga", 0.6667, 0.1667, 0.1674], ["Ga", 0.8333, 0.5, 0.1674], ["Ga", 0.0, 0.8333, 0.1674], ["Ga", 1.0, 0.3333, 0.1674], ["N", 0.0, 0.5, 0.1812], ["N", 0.1667, 0.8333, 0.1812], ["N", 0.0, 0.0, 0.1812], ["N", 0.1667, 0.3333, 0.1812], ["N", 0.3333, 0.6667, 0.1812], ["N", 0.3333, 0.1667, 0.1812], ["N", 0.5, 0.5, 0.1812], ["N", 0.6667, 0.8333, 0.1812], ["N", 0.5, 0.0, 0.1812], ["N", 0.6667, 0.3333, 0.1812], ["N", 0.8333, 0.6667, 0.1812], ["N", 0.8333, 0.1667, 0.1812], ["Ga", 0.0, 0.5, 0.2232], ["Ga", 0.1667, 0.8333, 0.2232], ["Ga", 0.0, 0.0, 0.2232], ["Ga", 0.1667, 0.3333, 0.2232], ["Ga", 0.3333, 0.6667, 0.2232], ["Ga", 0.3333, 0.1667, 0.2232], ["Ga", 0.5, 0.5, 0.2232], ["Ga", 0.6667, 0.8333, 0.2232], ["Ga", 0.5, 0.0, 0.2232], ["Ga", 0.6667, 0.3333, 0.2232], ["Ga", 0.8333, 0.6667, 0.2232], ["Ga", 0.8333, 0.1667, 0.2232], ["N", 0.1667, 0.6667, 0.237], ["N", 0.3333, 1.0, 0.237], ["N", 0.1667, 0.1667, 0.237], ["N", 0.3333, 0.5, 0.237], ["N", 0.5, 0.8333, 0.237], ["N", 0.5, 0.3333, 0.237], ["N", 0.6667, 0.6667, 0.237], ["N", 0.8333, 1.0, 0.237], ["N", 0.6667, 0.1667, 0.237], ["N", 0.8333, 0.5, 0.237], ["N", 0.0, 0.8333, 0.237], ["N", 1.0, 0.3333, 0.237], ["H", 0.3333, 1.0, 0.2589], ["H", 0.1667, 0.1667, 0.2589], ["H", 0.3333, 0.5, 0.2589], ["H", 0.5, 0.8333, 0.2589], ["H", 0.6667, 0.6667, 0.2589], ["H", 0.6667, 0.1667, 0.2589], ["H", 0.8333, 0.5, 0.2589], ["H", 0.0, 0.8333, 0.2589], ["H", 1.0, 0.3333, 0.2589], ["O", 0.8342, 0.1637, 0.6419], ["Sc", 0.0469, 0.139, 0.7625], ["O", 0.5489, 0.2421, 0.8012], ["Sc", 0.3294, 0.7658, 0.7364], ["O", 0.491, 0.4889, 0.9605], ["N", 0.6716, 0.1232, 0.9058], ["Sc", 0.5139, 0.3451, 0.6663], ["Sc", 0.1605, 0.0095, 0.9352], ["O", 0.6723, 0.5039, 0.6878], ["Sc", 0.3381, 0.998, 0.6646], ["Sc", 0.007, 0.8369, 0.6699], ["N", 0.9971, 1.0, 0.9575], ["Hf", 0.824, 0.8247, 0.9326], ["Hf", 0.3743, 0.1134, 0.8264], ["N", 0.826, 0.1752, 0.9591], ["O", 0.9212, 0.1215, 0.8552], ["O", 0.921, 0.8624, 0.8341], ["Sc", 0.918, 0.4828, 0.8668], ["Sc", 0.8409, 0.9987, 0.6687], ["Sc", 0.0503, 0.4698, 0.7712], ["N", 0.6728, 0.3343, 0.6439], ["O", 0.6663, 0.7693, 0.7839], ["O", 0.2225, 0.49, 0.7947], ["Hf", 0.1802, 0.8804, 0.7796], ["O", 0.4776, 0.0519, 0.8546], ["Sc", 0.9128, 0.7508, 0.872], ["O", 0.6754, 0.8367, 0.9594], ["N", 0.8401, 0.319, 0.6897], ["O", 0.6763, 0.8383, 0.6433], ["Sc", 0.0103, 0.6779, 0.9343], ["O", 0.0101, 0.508, 0.6437], ["Sc", 0.6885, 0.9716, 0.7725], ["O", 0.7701, 0.4017, 0.901], ["Hf", 0.6917, 0.3234, 0.7668], ["O", 0.3181, 0.9136, 0.8112], ["O", 0.8599, 0.0323, 0.7461], ["O", 0.3339, 0.168, 0.6422], ["O", 0.182, 0.0578, 0.7981], ["O", 0.5026, 0.6644, 0.6856], ["O", 0.1812, 0.4938, 0.6885], ["O", 0.1739, 0.3334, 0.6415], ["O", 0.1892, 0.0192, 0.6899], ["O", 0.0138, 0.6515, 0.8911], ["O", 0.8228, 0.9949, 0.9148], ["Sc", 0.3108, 0.2766, 0.8768], ["Sc", 0.6588, 0.4239, 0.827], ["Hf", 0.668, 0.1709, 0.6671], ["O", 0.4741, 0.8367, 0.7683], ["O", 0.4863, 0.1636, 0.6891], ["O", 0.7353, 0.7204, 0.8925], ["Sc", 0.171, 0.6637, 0.6697], ["O", 0.2096, 0.2881, 0.8387], ["Hf", 0.7925, 0.7131, 0.8023], ["O", 0.0504, 0.4331, 0.8483], ["O", 0.4157, 0.6817, 0.827], ["O", 0.177, 0.1789, 0.9116], ["O", 0.1505, 0.3248, 0.9614], ["O", 0.5832, 0.8568, 0.8658], ["O", 0.3388, 0.5857, 0.7429], ["O", 0.3367, 0.8228, 0.6923], ["Hf", 0.4746, 0.3198, 0.9455], ["Sc", 0.8338, 0.4929, 0.6706], ["O", 0.8769, 0.356, 0.794], ["O", 0.9768, 0.1469, 0.8005], ["Sc", 0.7517, 0.0252, 0.8787], ["O", 0.0008, 0.8554, 0.9113], ["O", 0.3722, 0.4936, 0.8722], ["O", 0.875, 0.4605, 0.7448], ["O", 0.854, 0.5887, 0.843], ["Hf", 0.6638, 0.0066, 0.9411], ["O", 0.2335, 0.2266, 0.741], ["Sc", 0.859, 0.221, 0.8234], ["O", 0.6454, 0.3246, 0.9619], ["Sc", 0.3476, 0.5103, 0.6632], ["O", 0.8478, 0.6736, 0.644], ["N", 0.5038, 0.9961, 0.6442], ["O", 0.7, 0.1505, 0.7528], ["Sc", 0.0018, 0.334, 0.6656], ["N", 0.9681, 0.4958, 0.9555], ["O", 0.6853, 0.012, 0.6906], ["Hf", 0.8021, 0.3317, 0.9384], ["O", 0.5085, 0.5029, 0.6415], ["O", 0.0462, 0.3167, 0.7445], ["O", 0.629, 0.5982, 0.8311], ["O", 0.5015, 0.9829, 0.962], ["O", 0.7297, 0.5174, 0.7874], ["Sc", 0.0224, 0.1789, 0.9373], ["O", 0.4845, 0.2979, 0.8516], ["Sc", 0.5574, 0.6626, 0.8633], ["Sc", 0.2349, 0.4016, 0.7233], ["O", 0.5328, 0.2932, 0.742], ["O", 0.0085, 0.6741, 0.6933], ["O", 0.3246, 0.1526, 0.963], ["O", 0.0092, 0.0027, 0.6433], ["O", 0.2186, 0.0774, 0.8558], ["Sc", 0.1712, 0.1705, 0.6671], ["O", 0.3335, 0.6703, 0.6426], ["O", 0.1586, 0.8382, 0.9575], ["O", 0.8422, 0.6812, 0.9576], ["O", 0.6775, 0.0318, 0.8134], ["N", 0.1424, 0.6922, 0.758], ["Sc", 0.9607, 0.6563, 0.7383], ["O", 0.3351, 0.339, 0.6893], ["O", 0.9648, 0.7902, 0.7728], ["O", 0.4652, 0.2676, 0.9053], ["O", 0.1673, 0.8277, 0.644], ["O", 0.0048, 0.1743, 0.6885], ["O", 0.8449, 0.837, 0.6881], ["Hf", 0.2388, 0.4788, 0.8374], ["Sc", 0.439, 0.6524, 0.783], ["Sc", 0.6767, 0.6708, 0.6698], ["O", 0.3003, 0.9834, 0.7467], ["Hf", 0.3577, 0.1589, 0.725], ["O", 0.7456, 0.3, 0.8488], ["Sc", 0.8475, 0.1883, 0.7232], ["Hf", 0.0576, 0.0795, 0.8324], ["Sc", 0.512, 0.8398, 0.6691], ["Sc", 0.4911, 0.8988, 0.8315], ["Hf", 0.5984, 0.2243, 0.8807]]}, "definitions": "The barrier for holes is the channel's valence edge less the insulator's, and that for electrons is the insulator's conduction edge less the channel's. By our own rule, the glass's valence edge passes over one filled level for every 20 anions, which in oxides usually puts it 0.2 to 0.7 eV under the highest, and with nitrogen can put it further. Its conduction edge passes over up to as many empty levels that are spread over fewer than ten atoms.", "run_times": ["r²SCAN and HSE06 on the channel's crystal (4 atoms): 11 s on 16 vCPUs (Intel Xeon).", "melt, quench and vibrations of the glass with PET-MAD, 6 runs (103 atoms): 2,882 to 3,126 s each on 4 vCPUs (AMD EPYC).", "r²SCAN relaxation of the glass in the DFT code, 6 runs (103 atoms): 151 to 494 s each on 16 vCPUs (AMD EPYC, Intel Xeon).", "levels of the glass in the DFT code, once with HSE06 and twice with dielectric-dependent PBE0, 6 runs (103 atoms): 310 to 1,137 s each on 16 vCPUs (AMD EPYC, Intel Xeon).", "melt and quench of the insulator on the channel with PET-MAD, 10 runs (287 atoms): 1,203 to 3,699 s each on 16 vCPUs (AMD EPYC).", "r²SCAN relaxation of the stack in the DFT code, 10 runs (377 atoms): 446 to 960 s each on 16 vCPUs (AMD EPYC, Intel Xeon)."]}